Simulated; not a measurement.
{"formula": "Th3Ni2B2C3", "space_group": "I4/mmm", "property": "Bader charges", "method": {"name": "r²SCAN, with Bader's analysis of the density", "program": "our DFT code", "known_error": "In our tests on over 100 crystals, our DFT code's and VASP's mean charges of an element differed by 0.01 e in the median, and by about 0.3 e at most, in perchlorates, where our DFT code's match a calculation with all the electrons."}, "notes": ["Sites are numbered by element in the order of the structure's list, and are given only where an element's atoms differ by 0.05 e or more.", "A Bader charge is not an oxidation state: in a salt it's usually smaller, and in an alloy it also counts how the atoms share the space.", "Our own script averages the atoms' charges, and gives any maximum of the density on a bond between two like atoms of a non-metal or metalloid to those atoms.", "Electrons between the atoms, as in an electride, count as an atom's unless the density has a maximum there.", "The values leave out spin–orbit coupling."], "structure": {"cell": {"a": 3.776, "c": 20.26}, "sites": [["Th", "2a", 0, 0, 0], ["Th", "4e", 0, 0, 0.3671], ["Ni", "4d", 0, 0.5, 0.25], ["B", "4e", 0, 0, 0.2016], ["C", "2b", 0, 0, 0.5], ["C", "4e", 0, 0, 0.1258]], "relaxed_in": "r²SCAN", "starting_structure": "a calculated one, made by putting other elements into a structure from the Materials Project or the Crystallography Open Database and relaxing it with the learned potential PET-OMat"}, "values": {"mean_charges_e": {"Th": 2.04, "Ni": -0.2, "B": 0.38, "C": -2.16}, "charges_of_unlike_sites_e": {"C1": -2.01, "C2": -2.23}, "mean_basin_volumes_Å3": {"Th": 19.8, "Ni": 11.8, "B": 6.8, "C": 16.0}}, "ground_state": {"method": "r²SCAN", "program": "our DFT code", "energy_above_hull_meV_per_atom": 7, "magnetic_order": "none"}, "run_times": {"this_property": ["Our DFT code, r²SCAN single point with Bader charges (10 atoms, 675 k-points): 38 s on 4 vCPUs (Intel Xeon)."]}}